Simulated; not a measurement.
{"formula": "TiVCo", "space_group": "Amm2", "property": "plasma frequency and Fermi velocity", "method": {"name": "r²SCAN", "program": "The DFT code and BoltzTraP2 26.3.1", "known_error": "In our tests on 28 metals, its plasma frequencies missed the measured ones by 13% in the median and were mostly too high, most of all in the magnets Fe and FeSn, at 1.7 and 2.6 times the measured."}, "notes": ["BoltzTraP2 interpolated the bands from 1512 irreducible k-points. The sums over the Fermi surface are at 300 K, without spin–orbit coupling. The plasma frequency is Drude's, unscreened. All electrons are taken to have one mean free path λ, which isn't calculated. Correlations that make electrons heavier are left out.", "The remaining notes are on the crystal's structure and ground state.", "r²SCAN puts the magnetic metals Cr, Fe and Co too low in energy beside many of their compounds, so one that has been made can seem unstable, most of all where that element is among its competing phases."], "structure": {"cell": {"a": 7.747, "b": 4.876, "c": 8.414}, "sites": [["Ti", "4c", 0.1946, 0, 0], ["Ti", "4c", 0.3228, 0, 0.3289], ["V", "4c", 0.2652, 0, 0.6618], ["V", "4d", 0, 0.2429, 0.2604], ["Co", "2a", 0, 0, 0.5034], ["Co", "2b", 0.5, 0, 0.8388], ["Co", "4e", 0.5, 0.24, 0.0785]], "relaxed_in": "r²SCAN", "starting_structure": "a guess, made by putting other elements into a known structure and scaling its cell"}, "values": {"plasma_frequency_eV": 1.68, "rms_fermi_velocity_1e5_m_per_s": 1.42, "resistivity_times_mean_free_path_1e-16_ohm_m2": 27.0, "lowest_plasma_frequency_eV": 1.43, "highest_plasma_frequency_eV": 1.89, "resistivity_times_mean_free_path_along_best_axis_1e-16_ohm_m2": 23.4, "resistivity_times_mean_free_path_along_worst_axis_1e-16_ohm_m2": 33.4}, "ground_state": {"method": "r²SCAN", "program": "dft", "energy_above_hull_meV_per_atom": 91, "magnetic_order": "none"}, "notes_on_the_results": {"notes": ["The plasma frequency is 1.89 eV along c, 1.69 along a and 1.43 along b, with a root mean square of 1.68. On their own k-mesh, these sums have 0.71 states per eV and atom at the Fermi level.", "The resistivity times λ is 23.4 × 10⁻¹⁶ Ω m² along c, 26.2 along a and 33.4 along b, with a harmonic mean of 27.0."]}, "run_times": {"this_property": ["r²SCAN single point with band energies, 8 runs (12 atoms, 288 k-points): from 25 s (bands at 93 k-points) to 68 s (bands at 320 k-points) on 16 vCPUs (Intel Xeon), summing to 6.6 min.", "BoltzTraP2, band interpolation and Boltzmann transport, 4 runs (12 atoms, 11 bands): from 5 s (93 irreducible k-points) to 15 s (1,512 irreducible k-points) on 4 vCPUs (Intel Xeon), summing to 33 s.", "Together these used 1.8 vCPU-hours."]}}